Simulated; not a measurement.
{"formula": "Cs2W3O9(TeO3)", "space_group": "P6_3", "property": "effective masses", "method": {"name": "r²SCAN without spin–orbit coupling or phonons, as the bare bands' conductivity masses, averaged over each edge's carriers at 300 K", "program": "The DFT code and BoltzTraP2 26.3.1"}, "notes": ["A carrier's mass is the harmonic mean over directions.", "The distance to the next band is the least at one k-point, among the states within 0.1 eV of the edge.", "Spin–orbit coupling on its heavy atoms can change the masses markedly.", "Values are capped at 50 mₑ. A heavier mass is only rough, and the interpolation's noise can make it far too light.", "The remaining notes are on the crystal's structure and ground state.", "In a wide-gap oxide of Ti, V, Nb, Ta, Mo or W, the gap in r²SCAN is typically 0 to 15% below the measured edge of absorption, by our tests.", "With spin–orbit coupling a gap in r²SCAN is usually too narrow, so it needn't be nearer the real one than the gap without."], "caution": "Some of these results are doubtful; see the notes after them.", "values": {"electron_mass_mₑ": 3.8, "electron_masses_by_direction_mₑ": {"in the ab plane": 2.5, "along c": "over 50"}, "electron_density_of_states_mass_mₑ": 9.3, "effective_density_of_conduction_states_at_300_K_per_cm3": 7.2e+20, "conduction_bottom_at": "Γ", "distance_to_the_next_conduction_band_eV": 0.0, "hole_mass_mₑ": 8.5, "hole_masses_by_direction_mₑ": {"in the ab plane": 16, "along c": 4.3}, "hole_density_of_states_mass_mₑ": 11, "effective_density_of_valence_states_at_300_K_per_cm3": 8.9e+20, "valence_top_at": "K", "distance_to_the_next_valence_band_eV": 0.0}, "structure": {"cell": {"a": 7.339, "c": 12.552}, "sites": [["Cs", "2b", "1/3", "2/3", 0], ["Cs", "2b", "1/3", "2/3", 0.3611], ["W", "6c", 0.147, 0.3382, 0.6664], ["Te", "2a", 0, 0, 0.431], ["O", "6c", 0.09, 0.5482, 0.6299], ["O", "6c", 0.1218, 0.2479, 0.1748], ["O", "6c", 0.1269, 0.8658, 0.5026], ["O", "6c", 0.1935, 0.3867, 0.8025]], "relaxed_in": "r²SCAN", "starting_structure": "a measured one from the Crystallography Open Database"}, "ground_state": {"method": "r²SCAN", "program": "dft", "energy_above_hull_meV_per_atom": 0, "magnetic_order": "none"}, "notes_on_the_results": {"notes": ["Electrons, whose edge lies at Γ: 2.55 mₑ in the ab plane and 450 along c, with a harmonic mean of 3.81. Their density-of-states mass, with all bands and valleys, is 9.34 mₑ. Two bands meet at the edge, to within 5 meV.", "The valence band comes within 0.02 eV of its top at Γ too.", "The remaining notes are on the crystal's structure and ground state.", "The ground state's band edges weren't searched for again with spin–orbit coupling, so its gap with that may be too wide."], "on_the_method": {"known_error": "We have no test on bands as narrow as its electrons' and holes', whose masses depend strongly on the functional, and whose real carriers often hop as small polarons."}}, "run_times": {"this_property": ["r²SCAN single point with band energies, 5 runs (36 atoms, 18 k-points): from 19 s (bands at 24 k-points) to 3.6 min (bands at 320 k-points) on 16 vCPUs (AMD EPYC), summing to 9.0 min.", "r²SCAN single point with band energies (36 atoms, 18 k-points, bands at 1 k-point): 30 s on 4 vCPUs (AMD EPYC).", "BoltzTraP2, band interpolation and Boltzmann transport (36 atoms, 11 bands, 185 irreducible k-points): 4 s on 4 vCPUs (AMD EPYC).", "Together these used 2.4 vCPU-hours."]}}